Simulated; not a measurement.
{"material": "amorphous In₉₅Hf₅ oxide", "family": "amorphous oxide semiconductors", "design": {"base": "In", "second": "Hf", "second_percent": 5, "third": null, "third_percent": 0, "fourth": null, "fourth_percent": 0}, "nominal_atomic_percent": {"Hf": 1.98, "In": 37.62, "O": 60.4}, "method": "One cell of this glass, which learned potentials quenched from the melt and DFT then relaxed. One cell's values scatter about the glass's. Springs kept the hot anions from pairing. So fast a quench leaves more disorder than a real glass has, and the composition may really crystallise or unmix. VASP then calculated the cells in r²SCAN+rVV10 at one k-point, without spin. A cell counts as relaxed if no force is over 0.15 eV/Å. A learned potential proposes how the ions follow a strain or a field, and directions in which it slides are pinned. That can leave one cell's modulus a fifth too high. The moduli are Voigt's averages, an upper bound. Neighbours are counted within 1.32 times the cation's usual distance to its three nearest anions, and their means are over the cations. The mean bond length averages each kind of bond's median. The formation energy is from the elements' crystals and molecules, whose runs had their own cutoff and k-meshes, with no correction. The electrons' responses are plain r²SCAN's. ε∞ is from our DFT code, by perturbation theory on a 3×3×3 mesh, with the cells as VASP had relaxed them. The ions' part of κ is VASP's, with Born charges from a finite field at one k-point. The spectrum is VASP's, of independent electrons on a 3×3×3 mesh, with the empty bands raised by HSE06's shift. Tauc's line is fitted where α is 30,000 to 200,000 per cm, and no gap is given where it ends well below the cells' lowest transitions. The index is at 633 nm, from our DFT code's ε∞, with that spectrum's dispersion.", "check_against_measurements": {"summary": "Against measurements on dense films and bulk glasses of oxides and oxynitrides, this method's mean error, and its root-mean-square error in a change, were: density 1% low and 5% (45 cases); Young's modulus 18% low and 21% (29 cases); index 1% high and 3% (34 cases); dielectric constant κ 3% low and 37% (76 cases); Tauc gap 13% low and 23% (31 cases, and 1 with no value). Over amorphous materials of all sorts, they were 1% high and 2% for 50 bond lengths, and 1% high and 13% for 53 coordination numbers. No formation energy or thermal conductivity was compared. Those cases had ε∞ from VASP's finite field at one k-point, so the index and κ with our DFT code's ε∞ haven't been compared with measurements.", "properties": {"density": {"bar": "met", "least_change_taken_as_resolved": "12%"}, "Young's modulus": {"bar": "missed, with an error in a change of 21% (23% among films), against a bar of 11% and 64% for predicting no change", "least_change_taken_as_resolved": "26%"}, "refractive index": {"bar": "missed, with an error in a change of 4.1% among films, against a bar of 3.5% and 19% for predicting no change", "least_change_taken_as_resolved": "7%"}, "dielectric constant κ": {"bar": "missed, with an error in a change of 37% (45% among films), against a bar of 15% and 90% for predicting no change", "least_change_taken_as_resolved": "57%"}, "mean bond length": {"bar": "missed, with an error in a change of 2.7% among films, against a bar of 2% and 22% for predicting no change", "least_change_taken_as_resolved": "4%"}, "mean coordination number": {"bar": "missed, with an error in a change of 13% (15% among films), against a bar of 10% and 69% for predicting no change", "least_change_taken_as_resolved": "17%"}}}, "atoms_in_the_cell": {"Hf": 2, "In": 38, "O": 61}, "density_g_per_cm3": 6.87, "youngs_modulus_gpa": 100.281, "mean_coordination": 5.525, "mean_bond_length_angstrom": 2.15, "formation_energy_ev_per_atom": -1.857, "static_dielectric_constant": 15.402, "refractive_index": 2.197, "bulk_modulus_gpa": 103.06, "shear_modulus_gpa": 37.479, "electronic_dielectric_constant": 4.483, "hse06_gap_between_levels_at_gamma_ev": 2.002, "failures": [], "structure_from_the_learned_potential": {"cubic_cell_side_angstrom": 11.152, "positions_angstrom": {"Hf": [[0.48, 2.82, 7.419], [9.825, 9.788, 11.028]], "In": [[3.602, 5.112, 4.897], [4.708, 8.314, 10.124], [3.958, 7.293, 2.168], [3.156, 1.988, 4.868], [6.577, 4.847, 2.999], [5.728, 2.357, 9.691], [0.903, 10.951, 5.637], [8.943, 4.537, 6.596], [1.5, 2.91, 10.735], [9.212, 9.981, 3.399], [5.971, 2.038, 6.557], [2.271, 6.144, 10.251], [9.821, 6.348, 9.271], [9.547, 6.626, 3.692], [9.502, 4.056, 1.197], [3.981, 0.839, 0.592], [8.817, 0.309, 6.889], [0.661, 6.002, 6.847], [3.868, 8.177, 7.024], [1.747, 9.421, 0.582], [6.202, 7.915, 4.434], [7.715, 7.396, 0.609], [6.125, 5.581, 6.732], [3.052, 0.184, 8.617], [0.963, 4.716, 2.971], [9.422, 2.316, 4.121], [3.793, 3.821, 1.693], [3.967, 10.174, 3.69], [8.333, 8.062, 6.648], [6.685, 10.495, 9.146], [1.359, 7.812, 4.218], [0.519, 8.849, 8.012], [6.956, 5.099, 9.858], [0.689, 0.949, 2.482], [6.676, 10.399, 1.305], [3.551, 3.979, 7.84], [9.031, 1.988, 9.761], [6.384, 1.411, 3.56]], "O": [[9.942, 1.729, 7.95], [4.335, 1.79, 8.146], [6.483, 9.156, 10.838], [2.138, 10.093, 7.26], [7.945, 9.021, 4.747], [6.222, 7.664, 6.639], [7.834, 1.309, 5.27], [8.75, 5.547, 10.985], [1.794, 4.262, 6.586], [4.131, 2.802, 11.045], [10.309, 3.208, 5.738], [1.957, 4.658, 0.909], [4.339, 3.338, 5.92], [8.454, 6.21, 5.411], [0.24, 5.917, 4.693], [3.188, 10.446, 10.631], [8.018, 9.787, 7.767], [2.471, 8.96, 2.63], [10.171, 7.443, 7.374], [7.678, 6.636, 2.598], [7.106, 1.274, 8.194], [8.231, 3.53, 2.833], [5.47, 8.732, 2.573], [1.552, 1.666, 6.172], [2.182, 4.323, 9.334], [9.16, 8.089, 10.282], [8.682, 0.034, 10.325], [5.583, 5.868, 4.523], [10.948, 2.854, 2.689], [2.61, 6.296, 3.456], [3.456, 7.323, 8.891], [0.028, 10.447, 1.345], [4.93, 0.773, 5.018], [0.424, 9.557, 10.014], [2.122, 1.633, 1.182], [5.881, 0.558, 10.792], [10.495, 0.401, 4.076], [7.962, 5.791, 8.14], [10.62, 8.449, 3.679], [4.016, 5.897, 6.768], [4.974, 0.223, 2.293], [4.936, 5.52, 1.787], [10.501, 10.166, 6.656], [10.498, 5.655, 2.086], [5.518, 4.241, 8.589], [10.51, 2.884, 10.938], [1.704, 7.753, 6.314], [2.678, 3.6, 3.592], [0.714, 6.852, 9.105], [7.868, 0.366, 2.596], [7.496, 3.156, 10.51], [8.589, 9.208, 1.49], [6.021, 6.674, 10.719], [3.016, 7.688, 0.331], [7.059, 3.804, 6.157], [4.765, 9.783, 8.452], [1.509, 1.752, 8.931], [5.378, 3.081, 2.97], [10.549, 4.609, 8.012], [2.206, 0.266, 3.957], [4.188, 8.644, 5.018]]}}, "structure_relaxed_by_dft": {"cubic_cell_side_angstrom": 11.125, "positions_angstrom": {"Hf": [[0.504, 2.818, 7.439], [9.797, 9.773, 10.988]], "In": [[3.544, 5.098, 4.909], [4.622, 8.379, 10.128], [3.983, 7.248, 2.147], [3.155, 1.971, 4.873], [6.568, 4.835, 3.022], [5.697, 2.38, 9.689], [0.923, 10.901, 5.639], [8.917, 4.516, 6.571], [1.485, 2.864, 10.716], [9.222, 9.958, 3.382], [5.971, 2.024, 6.557], [2.261, 6.09, 10.201], [9.773, 6.335, 9.256], [9.527, 6.597, 3.657], [9.455, 4.056, 1.161], [3.968, 0.803, 0.599], [8.84, 0.304, 6.855], [0.632, 5.976, 6.78], [3.878, 8.163, 7.0], [1.723, 9.357, 0.603], [6.224, 7.879, 4.393], [7.631, 7.427, 0.616], [6.105, 5.575, 6.709], [3.062, 0.164, 8.592], [0.959, 4.68, 2.925], [9.415, 2.309, 4.105], [3.798, 3.798, 1.7], [3.986, 10.136, 3.678], [8.32, 8.058, 6.63], [6.675, 10.488, 9.119], [1.381, 7.785, 4.18], [0.552, 8.795, 8.012], [6.897, 5.134, 9.858], [0.69, 0.912, 2.501], [6.717, 10.45, 1.278], [3.54, 3.967, 7.815], [8.959, 2.011, 9.706], [6.384, 1.404, 3.581]], "O": [[9.948, 1.723, 7.933], [4.337, 1.784, 8.125], [6.44, 9.175, 10.821], [2.166, 10.033, 7.236], [7.931, 9.044, 4.742], [6.216, 7.659, 6.61], [7.824, 1.315, 5.277], [8.677, 5.582, 10.984], [1.803, 4.254, 6.524], [4.072, 2.781, 11.016], [10.305, 3.194, 5.727], [1.957, 4.607, 0.883], [4.342, 3.331, 5.9], [8.426, 6.195, 5.383], [0.238, 5.876, 4.639], [3.22, 10.331, 10.624], [8.005, 9.783, 7.745], [2.474, 8.944, 2.625], [10.147, 7.41, 7.348], [7.629, 6.661, 2.621], [7.133, 1.321, 8.212], [8.244, 3.578, 2.85], [5.468, 8.711, 2.546], [1.561, 1.647, 6.191], [2.089, 4.271, 9.247], [9.102, 8.095, 10.231], [8.633, 0.062, 10.334], [5.53, 5.852, 4.508], [10.918, 2.825, 2.645], [2.611, 6.252, 3.412], [3.386, 7.366, 8.873], [11.121, 10.381, 1.381], [4.933, 0.747, 5.032], [0.437, 9.559, 9.995], [2.087, 1.526, 1.144], [5.861, 0.587, 10.768], [10.486, 0.396, 4.112], [7.929, 5.765, 8.13], [10.606, 8.418, 3.678], [3.999, 5.895, 6.776], [4.996, 0.231, 2.298], [4.971, 5.478, 1.744], [10.501, 10.12, 6.673], [10.483, 5.653, 2.032], [5.482, 4.247, 8.594], [10.463, 2.917, 10.856], [1.708, 7.715, 6.271], [2.668, 3.555, 3.565], [0.682, 6.843, 9.13], [7.91, 0.429, 2.598], [7.461, 3.189, 10.533], [8.563, 9.207, 1.486], [5.936, 6.718, 10.67], [2.966, 7.614, 0.351], [7.035, 3.793, 6.141], [4.767, 9.794, 8.404], [1.517, 1.687, 8.931], [5.386, 3.062, 2.959], [10.519, 4.6, 7.988], [2.218, 0.245, 3.963], [4.182, 8.592, 4.986]]}}, "run_times": ["r²SCAN response to a field in our DFT code, 4 runs (101 atoms): 33 to 40 s each on one H100."]}